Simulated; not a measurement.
{"formula": "LaRh2As2", "space_group": "C2/m", "property": "relaxed structure and formation energy", "method": {"name": "r²SCAN", "program": "dft", "known_error": "On compounds other than oxides and halides in our tests, it missed measured formation enthalpies by 0.06 eV per atom and volumes by 1.6% on average. Its competing phases and elements may have used any of our builds. Put on one zero, their energies agreed within 0.13 meV per atom in nine of ten, but about one magnetic run in fifty ended in another state."}, "notes": ["A learned potential took the relaxation's first steps, and DFT finished it. No distortion of lower symmetry was looked for, except any that an order of spins or orbitals brings, so the crystal may be unstable against one.", "The hull is built from a list of measured and predicted phases of these elements, in the same method. Most of those were relaxed by a learned potential and then loosely by DFT, which in a few left the potential's cell as it was.", "In our tests the cohesive energies of 22 transition metals missed by 0.4 eV per atom on average, and a compound carries its elements' errors in proportion.", "The states at the Fermi level are averaged over about 0.1 eV.", "The formation energy is relative to double hcp La, fcc Rh and black As (not its usual form)."], "values": {"formation_energy_eV_per_atom": -1.006, "energy_above_hull_meV_per_atom": 60, "cohesive_energy_eV_per_atom": 5.12, "band_gap_eV": 0.0, "states_at_fermi_level_per_eV_per_atom": 0.43, "unenhanced_sommerfeld_coefficient_mJ_per_K2_per_mol_of_atoms": 1.01, "density_g_per_cm3": 8.47, "volume_Å3_per_atom": 19.4, "magnetic_order": "none", "dimensions_of_bonding": 3, "is_polar": false, "nearest_neighbours_Å": {"Rh–As": 2.44, "La–As": 3.06}, "neighbours": {"La": "10 As at 3.06 to 3.68 Å and 8 Rh (4 at 3.20 and 4 at 3.50 Å)", "Rh": "4 As (2 at 2.44 and 2 at 2.51 Å), 3 Rh (1 at 2.90 and 2 at 2.91 Å) and 4 La (2 at 3.20 and 2 at 3.50 Å)", "As": "4 Rh (2 at 2.44 and 2 at 2.51 Å), 1 As at 2.92 Å and 5 La at 3.06 to 3.68 Å"}, "lowest_mixture_of_other_formulas": [{"formula": "LaRh5As3", "space_group": "Pnma", "share_of_atoms": 0.675, "formation_energy_eV_per_atom": -0.822, "structure_is_by_analogy": true}, {"formula": "LaAs", "space_group": "Fm-3m", "share_of_atoms": 0.25, "formation_energy_eV_per_atom": -1.838, "structure_is_from": "the Materials Project"}, {"formula": "RhAs2", "space_group": "P2_1/c", "share_of_atoms": 0.075, "formation_energy_eV_per_atom": -0.568, "structure_is_from": "the Materials Project"}], "energy_above_that_mixture_meV_per_atom": 51}, "measured": ["Measured on LaRh2As2 (tetragonal CaBe2Ge2-type, P4/nmm): band gap 0 eV (metallic, no gap)."], "structure": {"cell": {"a": 5.731, "b": 6.764, "c": 5.702, "beta": 118.66}, "sites": [["La", "2a", 0, 0, 0], ["Rh", "4h", 0, 0.2142, 0.5], ["As", "4i", 0.3907, 0, 0.7104]], "relaxed_in": "r²SCAN", "before_relaxation": {"source": "a calculated one from the Alexandria database", "space_group": "C2/m", "cell": {"a": 5.774, "b": 6.833, "c": 5.667, "beta": 118.87}, "sites": [["La", "2a", 0, 0, 0], ["Rh", "4h", 0, 0.2149, 0.5], ["As", "4i", 0.393, 0, 0.7164]]}}, "notes_on_the_results": {"notes": ["Through its 10 As, La shares faces with 4 La and 8 Rh, edges with 12 La, and corners with 16 Rh. Through its 4 As, Rh shares faces with 4 La, edges with 4 Rh, and corners with 8 La and 4 Rh (Rh–As–Rh 127°).", "The crystal lies 60 meV per atom above another structure of this formula, one from the Materials Project in space group P4/nmm. That structure has a formation energy of −1.066 eV per atom and 18.6 Å³ per atom, and is listed with 10 atoms in its primitive cell. On its own mesh of k-points, that structure's gap is zero in r²SCAN (a full calculation may find another magnetic order, and a gap that differs by about 1 eV).", "No lower state came from starting with parallel spins."]}, "run_times": {"relaxation_and_ground_state": ["The learned potential PET-MAD, first guess at the structure, which DFT may not use (5 atoms): 14 s on 4 vCPUs (AMD EPYC).", "r²SCAN single point, 5 runs (5 atoms): from 9 s (360 k-points, light settings) to 27 s (360 k-points, spin-polarised, light settings) on 4 vCPUs (Intel Xeon), summing to 90 s.", "r²SCAN relaxation (5 atoms, 384 k-points, 6 steps): 12 s on 16 vCPUs (Intel Xeon).", "r²SCAN single point with band energies (5 atoms, 504 k-points, bands at 587 k-points): 6 s on 16 vCPUs (AMD EPYC).", "Together these used 12 vCPU-minutes."]}}